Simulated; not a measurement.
{"material": "amorphous SiO₂/largely crystalline HfO₂ with an oxide layer of 75% Lu and 25% Sn", "family": "dipole layers between amorphous silica and largely crystalline hafnia", "design": {"dopant": "Sn", "codopant": "Lu", "share": 75}, "added_cations_1e14_per_cm2": {"Lu": 5.44, "Sn": 1.81}, "method": "Learned potentials made this structure. NEP89 quenched the two films, and PET-MAD relaxed them, and then, with every mass set to 25 u, melted the middle of the stack at 5000 K, held it at 3200 K for 4.5 ps, cooled it to 1400 K in 9 ps and then to 100 K, and relaxed it. r²SCAN at 500 eV (PAW, Γ point, dipole correction) then relaxed it for up to 12 steps, towards 0.12 eV/Å. Atoms tagged 0 stayed where the potentials put them, and those tagged 2 moved as one body. The undoped stacks' and crystalline oxides' values were calculated beforehand in the DFT code, with the same PAW files. A threshold shift is the vacuum step of a blank, which is the same stack with a layer of HfO₂, less this stack's.", "check_against_measurements": "This method missed its check: for six elements, differences between mean shifts were 0.32 V off, where 0.25 was allowed and predicting no change gives 0.44. That supports a large change's direction, and not its size. The other quantities are unchecked. No measured shift was compared for Lu. No measured shift was compared for Sn.", "limits": "There is no silicon channel, gate metal or fixed charge, and the layer was put at the interface by hand. The potentials have no explicit long-range electrostatics. PET-MAD's energies favour large dipoles more than r²SCAN's do, so it probably exaggerates differences between layers. The slab's free faces can set its gap. The melt's height is fixed by an assumed volume for each oxide, which the added thickness mostly repeats.", "note": "This is one small glass. Its step scatters from glass to glass by 0.6 to 1.2 V, depending on the layer, so only the mean of many is a prediction. A state's shares are as the DFT code divides it among the atoms, and another division would give other shares.", "zero_of_the_shifts": "The blank only adds HfO₂ to HfO₂, which should shift nothing, yet its vacuum step lies 0.26 ± 0.05 V from that of the stack with no layer, for an unknown cause. So the zero of these shifts is unsure by about that much, and those from the blank were mostly more negative than the measured ones.", "threshold_shift_of_all_cells_V": {"mean": -0.332, "standard_error": 0.072, "cells": 120, "mean_from_the_stack_with_no_layer": -0.061}, "r2SCAN": {"vacuum_step_hafnia_less_silica_eV": -1.786, "slab_gap_eV": 3.216, "highest_filled_state_shares": {"Si": 0.0, "O": 0.94, "Hf": 0.05, "Lu": 0.0, "Sn": 0.0}, "lowest_empty_state_shares": {"Si": 0.01, "O": 0.58, "Hf": 0.06, "Lu": 0.05, "Sn": 0.3}, "threshold_shift_V": -0.519, "largest_force_left_eV_per_angstrom": 0.087, "dopants": {"Lu": {"effective_coordination_number": 5.28, "oxygen_bond_angstrom": 2.227, "share_of_its_oxygens_on_Si": 0.43, "share_of_its_oxygens_on_Hf": 0.57}, "Sn": {"effective_coordination_number": 5.09, "oxygen_bond_angstrom": 2.054, "share_of_its_oxygens_on_Si": 0.22, "share_of_its_oxygens_on_Hf": 0.56}}, "Si_O_Si_bridges": 43, "oxygens_on_one_Si": 11, "O_O_bonds": 0}, "structure_from_the_learned_potentials": {"cell_angstrom": [10.5, 10.5, 29.0], "elements": "Si O Si Si Si O O Si O O Si O O O O O Si O Si O O O O Si O Si Si O O O O Si O O O Si Si Si O O O Si Si Si Si O Si O O O O O O Si O O Si O O O O O O O O O Si O O Si O O Hf Hf O O O O Hf O Hf O O O O O O O Hf O O O O Hf Hf O O O Hf Hf O O Hf Hf O O O Hf O O O O O O O Hf Hf O Hf O O O O O O O O Hf O Hf O Hf Hf O O Hf O Hf O Hf O Hf Hf O Lu Lu Lu Sn O O Lu Lu O O O O O O O Lu O O O Sn O", "tags": "000101000001100001110101011000110100001110110110101011000011010011101011212221211122111211212222122122212211221122212211112211121211211221221111111111111111111111111", "positions_angstrom": [[4.517, 4.554, 6.162], [3.075, 4.313, 6.855], [4.161, 9.939, 6.179], [7.757, 6.968, 11.958], [8.043, 7.101, 6.244], [4.197, 0.54, 10.206], [4.951, 3.144, 5.505], [3.866, 0.668, 8.66], [1.1, 3.578, 8.522], [8.564, 9.489, 8.61], [5.426, 1.963, 6.522], [7.851, 0.268, 11.012], [9.833, 3.687, 10.455], [9.339, 2.092, 8.25], [1.422, 2.11, 6.414], [8.844, 5.83, 5.648], [1.598, 0.598, 6.995], [9.187, 3.083, 14.989], [9.063, 2.862, 13.351], [6.129, 6.728, 12.005], [9.036, 8.365, 6.306], [5.304, 4.32, 11.562], [6.899, 2.22, 7.088], [10.314, 8.853, 14.998], [2.257, 0.732, 8.474], [5.116, 5.87, 11.074], [8.684, 9.527, 10.285], [7.51, 6.721, 7.742], [4.508, 1.939, 7.876], [8.569, 0.456, 6.353], [3.559, 6.305, 11.13], [0.753, 9.337, 12.067], [5.689, 4.797, 7.268], [7.629, 3.724, 12.935], [2.621, 10.382, 5.959], [6.006, 6.187, 8.041], [9.541, 4.578, 6.363], [8.461, 1.982, 6.869], [10.338, 2.083, 12.594], [5.679, 6.022, 9.584], [10.256, 9.594, 10.801], [9.264, 9.726, 7.143], [9.954, 4.994, 11.428], [2.125, 6.5, 11.908], [1.624, 3.633, 6.969], [0.829, 5.809, 11.154], [7.175, 0.683, 12.434], [5.227, 0.574, 5.707], [1.665, 0.209, 12.421], [0.638, 4.596, 6.104], [9.91, 4.449, 12.993], [5.017, 7.252, 7.32], [1.815, 8.131, 11.857], [1.337, 1.753, 13.028], [9.304, 4.631, 7.997], [4.519, 5.859, 5.171], [5.155, 7.275, 5.694], [0.322, 10.137, 7.188], [2.634, 2.574, 12.464], [10.383, 9.036, 13.39], [6.736, 7.377, 5.31], [0.152, 1.235, 16.918], [4.384, 8.617, 5.272], [4.37, 9.854, 7.818], [9.255, 9.93, 15.569], [7.993, 8.261, 11.0], [6.054, 3.448, 12.69], [8.979, 3.137, 5.847], [8.614, 5.836, 11.139], [10.008, 3.449, 8.882], [2.257, 5.832, 13.347], [8.25, 6.928, 13.483], [3.704, 2.916, 22.309], [2.153, 6.683, 19.673], [8.947, 1.505, 21.824], [3.706, 1.544, 23.784], [1.956, 4.034, 22.007], [3.692, 7.984, 20.155], [0.205, 2.919, 22.304], [7.448, 5.358, 19.726], [7.164, 9.091, 18.103], [4.19, 10.129, 16.736], [5.452, 1.505, 21.823], [3.702, 6.803, 23.754], [3.732, 2.815, 20.139], [2.25, 7.848, 18.01], [7.215, 7.95, 19.995], [1.959, 9.29, 21.995], [5.628, 6.365, 19.646], [0.934, 4.898, 15.722], [7.204, 4.364, 23.828], [9.844, 5.231, 18.757], [3.701, 4.361, 23.829], [0.207, 8.174, 22.275], [5.452, 5.512, 23.393], [8.953, 4.031, 22.012], [1.536, 2.046, 14.621], [3.71, 9.6, 23.813], [8.957, 0.249, 23.401], [3.777, 9.364, 18.57], [5.452, 4.032, 22.017], [0.206, 4.364, 23.822], [7.207, 8.17, 22.28], [5.383, 1.571, 19.713], [0.203, 6.804, 23.747], [5.45, 6.759, 21.801], [5.296, 2.642, 17.993], [9.016, 6.831, 19.647], [5.461, 9.288, 21.998], [1.956, 6.763, 21.797], [6.539, 8.809, 16.098], [5.817, 10.274, 18.946], [7.201, 1.546, 23.785], [0.208, 9.601, 23.813], [0.206, 1.545, 23.774], [8.761, 1.381, 16.187], [3.708, 8.171, 22.277], [7.201, 6.804, 23.756], [8.734, 3.597, 19.515], [3.795, 5.433, 19.922], [5.412, 7.79, 18.154], [3.795, 3.773, 16.215], [8.948, 6.76, 21.798], [7.211, 9.601, 23.819], [3.517, 6.679, 15.648], [7.1, 2.627, 20.192], [1.979, 10.379, 18.119], [1.956, 5.512, 23.386], [5.135, 3.526, 14.032], [7.202, 2.918, 22.31], [0.324, 7.604, 20.145], [1.731, 6.738, 16.331], [8.954, 5.512, 23.388], [1.996, 5.328, 18.047], [3.604, 0.346, 19.913], [5.459, 0.25, 23.402], [1.96, 1.507, 21.822], [1.794, 1.354, 19.686], [8.956, 9.289, 21.996], [1.96, 0.25, 23.399], [10.235, 7.262, 15.448], [10.375, 9.958, 18.032], [3.68, 4.005, 18.391], [0.146, 0.18, 19.761], [3.985, 0.887, 12.193], [9.03, 5.497, 14.771], [5.5, 6.706, 16.266], [5.779, 3.419, 16.096], [6.625, 1.538, 15.791], [5.275, 5.279, 17.875], [0.47, 3.691, 17.433], [2.318, 0.59, 16.062], [8.788, 2.977, 17.644], [9.083, 8.232, 18.146], [6.012, 1.882, 12.119], [8.364, 0.225, 17.883], [6.926, 5.061, 15.715], [3.878, 0.483, 14.345], [6.233, 10.122, 13.23], [2.739, 4.05, 14.349], [2.175, 2.566, 18.047], [1.235, 9.178, 15.785], [8.227, 1.352, 13.458], [5.546, 10.351, 15.209], [0.139, 2.921, 20.047]]}, "structure_after_r2SCAN": {"cell_angstrom": [10.5, 10.5, 29.0], "elements": "Si O Si Si Si O O Si O O Si O O O O O Si O Si O O O O Si O Si Si O O O O Si O O O Si Si Si O O O Si Si Si Si O Si O O O O O O Si O O Si O O O O O O O O O Si O O Si O O Hf Hf O O O O Hf O Hf O O O O O O O Hf O O O O Hf Hf O O O Hf Hf O O Hf Hf O O O Hf O O O O O O O Hf Hf O Hf O O O O O O O O Hf O Hf O Hf Hf O O Hf O Hf O Hf O Hf Hf O Lu Lu Lu Sn O O Lu Lu O O O O O O O Lu O O O Sn O", "tags": "000101000001100001110101011000110100001110110110101011000011010011101011212221211122111211212222122122212211221122212211112211121211211221221111111111111111111111111", "positions_angstrom": [[4.517, 4.554, 6.162], [3.075, 4.313, 6.855], [4.161, 9.939, 6.179], [7.723, 7.008, 11.922], [8.043, 7.101, 6.244], [4.229, 0.516, 10.189], [4.951, 3.144, 5.505], [3.866, 0.668, 8.66], [1.1, 3.578, 8.522], [8.564, 9.489, 8.61], [5.426, 1.963, 6.522], [7.941, 0.315, 10.974], [9.801, 3.722, 10.434], [9.339, 2.092, 8.25], [1.422, 2.11, 6.414], [8.844, 5.83, 5.648], [1.598, 0.598, 6.995], [9.242, 3.105, 14.878], [9.094, 2.898, 13.242], [6.089, 6.76, 11.998], [9.036, 8.365, 6.306], [5.346, 4.327, 11.458], [6.899, 2.22, 7.088], [10.332, 8.823, 14.783], [2.257, 0.732, 8.474], [5.113, 5.888, 11.039], [8.706, 9.542, 10.254], [7.51, 6.721, 7.742], [4.508, 1.939, 7.876], [8.569, 0.456, 6.353], [3.544, 6.26, 11.047], [0.808, 9.361, 11.896], [5.689, 4.797, 7.268], [7.685, 3.738, 12.801], [2.621, 10.382, 5.959], [6.006, 6.187, 8.041], [9.541, 4.578, 6.363], [8.461, 1.982, 6.869], [10.289, 2.088, 12.425], [5.719, 6.07, 9.582], [10.298, 9.599, 10.651], [9.264, 9.726, 7.143], [9.934, 5.06, 11.349], [2.1, 6.558, 11.77], [1.624, 3.633, 6.969], [0.788, 5.891, 11.022], [7.217, 0.692, 12.37], [5.227, 0.574, 5.707], [1.658, 0.255, 12.269], [0.638, 4.596, 6.104], [9.948, 4.49, 12.902], [5.017, 7.252, 7.32], [1.895, 8.191, 11.654], [1.297, 1.789, 12.84], [9.304, 4.631, 7.997], [4.519, 5.859, 5.171], [5.155, 7.275, 5.694], [0.322, 10.137, 7.188], [2.552, 2.676, 12.284], [10.413, 8.97, 13.175], [6.736, 7.377, 5.31], [0.094, 1.171, 16.672], [4.384, 8.617, 5.272], [4.37, 9.854, 7.818], [9.235, 9.859, 15.337], [7.981, 8.318, 11.005], [6.119, 3.451, 12.558], [8.979, 3.137, 5.847], [8.573, 5.881, 11.091], [10.008, 3.449, 8.882], [2.165, 5.948, 13.238], [8.216, 6.948, 13.442], [3.651, 2.858, 22.022], [2.105, 6.62, 19.393], [8.894, 1.447, 21.536], [3.653, 1.486, 23.496], [1.904, 3.976, 21.719], [3.644, 7.92, 19.886], [0.152, 2.861, 22.017], [7.393, 5.302, 19.472], [7.114, 9.046, 17.871], [4.134, 10.086, 16.51], [5.4, 1.447, 21.536], [3.649, 6.745, 23.467], [3.652, 2.763, 19.855], [2.236, 7.788, 17.742], [7.166, 7.892, 19.73], [1.906, 9.232, 21.708], [5.58, 6.301, 19.38], [0.929, 4.872, 15.479], [7.152, 4.306, 23.54], [9.756, 5.166, 18.428], [3.648, 4.303, 23.542], [0.155, 8.116, 21.988], [5.4, 5.454, 23.105], [8.9, 3.973, 21.725], [1.481, 2.074, 14.432], [3.658, 9.542, 23.526], [8.904, 0.191, 23.113], [3.731, 9.311, 18.329], [5.4, 3.974, 21.73], [0.154, 4.306, 23.534], [7.154, 8.112, 21.992], [5.321, 1.521, 19.445], [0.151, 6.746, 23.46], [5.397, 6.701, 21.514], [5.22, 2.587, 17.739], [8.966, 6.761, 19.356], [5.409, 9.23, 21.71], [1.904, 6.705, 21.509], [6.494, 8.792, 15.875], [5.769, 10.233, 18.69], [7.149, 1.488, 23.497], [0.156, 9.543, 23.526], [0.154, 1.487, 23.487], [8.693, 1.304, 15.915], [3.656, 8.113, 21.989], [7.149, 6.746, 23.468], [8.678, 3.534, 19.248], [3.749, 5.38, 19.644], [5.365, 7.732, 17.898], [3.755, 3.735, 15.969], [8.896, 6.702, 21.51], [7.158, 9.542, 23.531], [3.534, 6.598, 15.411], [7.042, 2.574, 19.912], [1.917, 10.304, 17.897], [1.903, 5.454, 23.098], [5.177, 3.477, 13.872], [7.149, 2.859, 22.023], [0.272, 7.541, 19.848], [1.74, 6.712, 16.069], [8.901, 5.453, 23.1], [1.925, 5.26, 17.796], [3.557, 0.296, 19.657], [5.407, 0.191, 23.114], [1.908, 1.449, 21.534], [1.738, 1.297, 19.407], [8.904, 9.231, 21.708], [1.907, 0.192, 23.112], [10.261, 7.246, 15.271], [10.316, 9.902, 17.784], [3.602, 3.96, 18.12], [0.075, 0.135, 19.511], [4.006, 1.068, 12.107], [9.039, 5.497, 14.677], [5.507, 6.689, 16.003], [5.757, 3.423, 15.92], [6.569, 1.518, 15.62], [5.249, 5.207, 17.603], [0.386, 3.582, 17.121], [2.28, 0.638, 15.885], [8.705, 2.868, 17.416], [9.021, 8.165, 17.874], [6.1, 1.898, 11.978], [8.311, 0.158, 17.615], [6.943, 5.03, 15.528], [3.853, 0.528, 14.178], [6.26, 10.128, 13.121], [2.637, 4.098, 14.175], [2.139, 2.472, 17.715], [1.255, 9.178, 15.529], [8.238, 1.371, 13.445], [5.506, 10.345, 15.037], [0.115, 2.88, 19.749]]}, "run_times": ["melt and quench of 2 cells with the learned potential PET-MAD, 64 runs (165 atoms): 3,863 to 7,156 s each on 4 vCPUs (AMD EPYC).", "r²SCAN relaxation, 128 runs (165 atoms): 141 to 1,082 s each on 16 vCPUs (AMD EPYC, Intel Xeon).", "HSE06 single point, 4 runs (165 atoms): 471 to 678 s each on 16 vCPUs (AMD EPYC)."]}